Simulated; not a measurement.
{"formula": "ScPt5B", "space_group": "P4/mmm", "property": "relaxed structure and formation energy", "method": {"name": "r²SCAN", "program": "our DFT code", "known_error": "On alloys and other crystals with few anions or none in our tests, it missed measured formation enthalpies by 0.05 eV per atom and volumes by 1.5% on average. Its competing phases and elements may have used any of our builds. Put on one zero, their energies agreed within 0.13 meV per atom in nine of ten, but about one magnetic run in fifty ended in another state."}, "notes": ["A learned potential took the relaxation's first steps, and DFT finished it. No distortion of lower symmetry was looked for, except any that an order of spins or orbitals brings, so the crystal may be unstable against one.", "The values with spin–orbit coupling rest on a further run, with no atom moved. All the others leave it out. In our tests on six compounds, our DFT code and VASP differed by 0.01 eV per atom on average in the coupling's effect on the formation energy.", "The hull is built from a list of measured and predicted phases of these elements, in the same method. Most of those were relaxed by a learned potential and then loosely by DFT, which in a few left the potential's cell as it was.", "In our tests the cohesive energies of 22 transition metals missed by 0.4 eV per atom on average, and a compound carries its elements' errors in proportion.", "The states at the Fermi level are averaged over about 0.1 eV.", "A label such as Pt1 counts that element's sites, in the structure's order.", "The formation energy is relative to hcp Sc (ferromagnetic in r²SCAN, unlike the real metal; the moments lower that metal by about 40 meV per Sc atom), fcc Pt and α-rhombohedral B.", "Our list of phases has no other structure of this formula, so none was compared."], "caution": "Some of these results are doubtful; see the notes after them.", "values": {"formation_energy_eV_per_atom": -0.731, "energy_above_hull_meV_per_atom": 45, "cohesive_energy_eV_per_atom": 6.25, "band_gap_eV": 0.0, "states_at_fermi_level_per_eV_per_atom": 0.47, "unenhanced_sommerfeld_coefficient_mJ_per_K2_per_mol_of_atoms": 1.1, "density_g_per_cm3": 16.83, "volume_Å3_per_atom": 14.53, "magnetic_order": "none", "formation_energy_with_spin_orbit_eV_per_atom": -0.697, "band_gap_with_spin_orbit_eV": 0.0, "states_at_fermi_level_with_spin_orbit_per_eV_per_atom": 0.47, "dimensions_of_bonding": 3, "is_polar": false, "nearest_neighbours_Å": {"Pt–B": 2.35, "Sc–Pt": 2.72}, "neighbours": {"Sc": "12 Pt (4 at 2.72 and 8 at 2.84 Å) [cuboctahedron]", "Pt1": "4 Sc at 2.72 Å and 8 Pt at 2.84 Å [cuboctahedron]", "Pt2": "2 B at 2.35 Å (110° apart), 7 Pt (1 at 2.69, 4 at 2.72 and 2 at 2.84 Å) and 2 Sc at 2.84 Å", "B": "8 Pt at 2.35 Å [BPt₈ cube]"}, "shortest_distances_of_other_pairs_Å": {"Sc–Sc": 3.85}, "lowest_mixture_of_other_formulas": [{"formula": "Sc4Pt12B", "space_group": "Im-3m", "share_of_atoms": 0.607, "formation_energy_eV_per_atom": -1.115, "structure_is_from": "our own calculations"}, {"formula": "Pt3B", "space_group": "P222_1", "share_of_atoms": 0.286, "formation_energy_eV_per_atom": -0.238, "structure_is_by_analogy": true}, {"formula": "Pt2B", "space_group": "Pnnm", "share_of_atoms": 0.107, "formation_energy_eV_per_atom": -0.285, "structure_is_by_analogy": true}], "energy_above_that_mixture_meV_per_atom": 45}, "structure": {"cell": {"a": 3.853, "c": 6.853}, "sites": [["Sc", "1a", 0, 0, 0], ["Pt", "1c", 0.5, 0.5, 0], ["Pt", "4i", 0, 0.5, 0.3036], ["B", "1d", 0.5, 0.5, 0.5]], "relaxed_in": "r²SCAN", "before_relaxation": {"source": "a calculated one from the Alexandria database", "space_group": "P4/mmm", "cell": {"a": 3.885, "c": 6.909}, "sites": [["Sc", "1a", 0, 0, 0], ["Pt", "1c", 0.5, 0.5, 0], ["Pt", "4i", 0, 0.5, 0.304], ["B", "1d", 0.5, 0.5, 0.5]]}}, "notes_on_the_results": {"notes": ["In a separate calculation of its elastic constants at 0 K, a strain lowered the structure's energy, so it came out mechanically unstable. These values are for it undistorted.", "No lower state came from starting with parallel spins."]}, "run_times": {"relaxation_and_ground_state": ["The learned potential PET-MAD, first guess at the structure, which DFT may not use (7 atoms): 9 s on 4 vCPUs (AMD EPYC).", "Our DFT code, r²SCAN single point, 5 runs (7 atoms): from 6 s (300 k-points, light settings) to 8 s (300 k-points, spin-polarised, light settings) on 4 vCPUs (AMD EPYC), summing to 37 s.", "Our DFT code, r²SCAN relaxation (7 atoms, 384 k-points, 5 steps): 15 s on 4 vCPUs (AMD EPYC).", "Our DFT code, r²SCAN relaxation (7 atoms, 810 k-points, 4 steps): 10 s on 16 vCPUs (AMD EPYC).", "Our DFT code, r²SCAN single point with band energies (7 atoms, 392 k-points, bands at 209 k-points): 10 s on 4 vCPUs (AMD EPYC).", "Our DFT code, r²SCAN single point with density of states (7 atoms, 216 k-points, 1,728-point k-mesh for the density of states): 13 s on 4 vCPUs (AMD EPYC).", "Our DFT code, r²SCAN+SOC single point with density of states (7 atoms, 216 k-points, 1,728-point k-mesh for the density of states): 14 s on 16 vCPUs (AMD EPYC).", "Together these used 12 vCPU-minutes."]}}